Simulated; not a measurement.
{"formula": "Nb2O5", "space_group": "C2/m", "property": "relaxed structure and formation energy", "method": {"name": "r²SCAN", "program": "our DFT code", "known_error": "On oxides and halides in our tests, it missed measured formation enthalpies by 0.07 eV per atom and volumes by 1% on average. Its competing phases and elements may have used one too. Put on one zero, their energies agreed within 0.13 meV per atom in nine of ten, but about one magnetic run in fifty ended in another state."}, "notes": ["A learned potential took the relaxation's first steps, and DFT finished it. No distortion of lower symmetry was looked for, except any that an order of spins or orbitals brings, so the crystal may be unstable against one.", "The hull is built from a list of measured and predicted phases of these elements, in the same method. Most of those were relaxed by a learned potential and then loosely by DFT, which in a few left the potential's cell as it was.", "In our tests the cohesive energies of 22 transition metals missed by 0.4 eV per atom on average, and a compound carries its elements' errors in proportion.", "A label such as O1 counts that element's sites, in the structure's order.", "The formation energy is relative to bcc Nb and O₂ molecules.", "The relaxed crystal is itself among the listed phases, one from the Materials Project.", "The gap in r²SCAN is typically 20 to 30% too narrow, by our tests."], "values": {"formation_energy_eV_per_atom": -2.88, "energy_above_hull_meV_per_atom": 8, "cohesive_energy_eV_per_atom": 6.75, "band_gap_eV": 2.73, "gap_is_direct": false, "least_direct_gap_eV": 3.36, "density_g_per_cm3": 4.5, "volume_Å3_per_atom": 14.03, "magnetic_order": "none", "dimensions_of_bonding": 3, "is_polar": false, "nearest_neighbours_Å": {"Nb–O": 1.77}, "neighbours": {"Nb": "6 O at 1.77 to 2.21 Å [NbO₆ octahedron, uneven bonds, angles 75 to 103°]", "O1": "2 Nb at 1.90 Å (180° apart)", "O2": "2 Nb at 1.77 and 2.21 Å (178° apart)", "O3": "3 Nb (2 at 1.99 and 1 at 2.20 Å)"}, "shortest_distances_of_other_pairs_Å": {"Nb–Nb": 3.33}, "lowest_mixture_of_other_formulas": [{"formula": "Nb12O29", "space_group": "C2/m", "share_of_atoms": 0.976, "formation_energy_eV_per_atom": -2.881, "structure_is_from": "the Materials Project"}, {"formula": "O2", "space_group": "C2/m", "share_of_atoms": 0.024, "formation_energy_eV_per_atom": -0.028, "structure_is_from": "the Materials Project"}], "energy_above_that_mixture_meV_per_atom": -67}, "measured": ["Measured on Nb2O5 (phase not stated): band gap 3.41 eV.", "Measured on Nb2O5 (orthorhombic, Pbam): band gap 3.5 eV.", "Measured on Nb2O5 (phase not stated): band gap 3.4 eV (approximate).", "Measured on Nb2O5 (phase not stated): band gap 3.4 eV (n-type).", "Measured on Nb2O5 (phase not stated): cohesive energy 6.85 eV per atom (atomization enthalpy at 298 K, from measured heats, thermochemical cycle).", "Measured on Nb2O5 (phase not stated): cohesive energy 6.79 eV per atom.", "Measured on Nb2O5 (phase not stated): density 4.6 g/cm³ (given as specific gravity).", "Measured on Nb2O5 (phase not stated): density 4.55 g/cm³.", "Measured on Nb2O5 (phase not stated): formation enthalpy -1896.5 kJ/mol.", "Measured on Nb2O5 (phase not stated): formation enthalpy -1910 kJ/mol (298 K).", "Measured on Nb2O5 (phase not stated): formation enthalpy -1940 kJ/mol.", "Measured: volume 14.64 Å³/atom (diffraction)."], "structure": {"cell": {"a": 12.895, "b": 3.824, "c": 3.983, "beta": 90.7}, "sites": [["Nb", "4i", 0.1463, 0, 0.0664], ["O", "2a", 0, 0, 0], ["O", "4i", 0.1487, 0, 0.512], ["O", "4i", 0.3152, 0, 0.996]], "relaxed_in": "r²SCAN", "before_relaxation": {"source": "a calculated one from the Materials Project", "space_group": "C2/m", "cell": {"a": 13.007, "b": 3.859, "c": 4.019, "beta": 90.84}, "sites": [["Nb", "4i", 0.1465, 0, 0.0681], ["O", "2a", 0, 0, 0], ["O", "4i", 0.149, 0, 0.5156], ["O", "4i", 0.3149, 0, 0.9946]]}}, "repeats": [{"of": "relaxation and ground state", "report": ["VASP relaxed Nb₂O₅ again in r²SCAN, from our DFT code's structure but with its own starting spins, with VASP's own PAW files and energies of the elements. Our DFT code's values are in brackets.", "It has space group C2/m, with a = 12.894 Å (12.895 Å), b = 3.825 Å (3.824 Å), c = 3.982 Å (3.983 Å), β = 90.69° (90.70°), and no atom shifted by more than 0.002 Å within the cell.", "Formation energy: −2.892 eV per atom (−2.880).", "Volume: 14.03 Å³ per atom (14.03).", "Gap: 2.71 eV (2.73)."], "run_times": {"this_calculation": ["The learned potential PET-OMat, finite-difference Hessian to precondition DFT's relaxation (7 atoms): 9 s on 4 vCPUs (AMD EPYC)."]}}], "notes_on_the_results": {"notes": ["The strongest bonds, judged by their lengths, form a three-dimensional network, which would be layers without the Nb–O bonds of 2.21 Å or more.", "The crystal lies 8 meV per atom above another structure of this formula, a measured one (COD 1528678) in space group C2/c. That structure has a formation energy of −2.889 eV per atom and 12.1 Å³ per atom, and is listed with 14 atoms in its primitive cell. On its own mesh of k-points, that structure's gap is 3.1 eV in r²SCAN.", "No moments survive from a start with parallel spins.", "The band gap is indirect, from the zone-boundary point k = (0.5, 0.5, −0.5) to the zone-boundary point k = (1, 0, 0). The least direct gap lies at the zone-boundary point k = (0.5, 0.5, −0.5). Here k is in the reciprocal axes of the conventional cell."]}, "run_times": {"relaxation_and_ground_state": ["Our DFT code, r²SCAN single point, 2 runs (7 atoms): 7 s (400 k-points) and 8 s (100 k-points, spin-polarised) on 4 vCPUs.", "Our DFT code, r²SCAN relaxation (7 atoms, 100 k-points, 6 steps): 8 s on 4 vCPUs (Intel Xeon).", "Our DFT code, r²SCAN single point with band energies, 2 runs (7 atoms, 100 k-points): 6 s (bands at 12 k-points) and 10 s (bands at 164 k-points) on 4 vCPUs (AMD EPYC).", "Together these used 2.6 vCPU-minutes."]}}